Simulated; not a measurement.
{"formula": "MnU2N3", "space_group": "Immm", "property": "surface energy and work function", "of": {"face": "(1 0 1)", "termination": "U, with N at 0.61 Å beneath it as cut"}, "method": {"name": "r²SCAN on a slab", "program": "dft", "known_error": "In our r²SCAN tests on four faces of Fe and Ni, work functions were 0.25 to 1.0 eV too low, and Fe's mean surface energy matched measurement; other magnets' are untested."}, "notes": ["The slab was started in the crystal's magnetic order, and no other was tried at the face.", "Its f electrons can settle in other orbitals than the crystal's, which isn't checked directly. In our tests that moved a metal's surface energy by about 0.1 J/m², and made an oxide's far too high.", "The surface stress is rough: in our test on one face of a metal, it went from 0.8 to 1.9 N/m with the mesh and the thickness.", "The moments are sizes, for each element's outermost atoms, however deep those lie. Each is within a sphere whose radius is about 0.4 of its atom's shortest bond, so a change in that bond at the face changes the value by that alone.", "The cut breaks 25.0 U–N (2.44 to 2.55 Å), 20.9 U–U (3.36 to 3.59 Å) and 16.7 Mn–U (3.09 Å) bonds per nm², for the two new faces together.", "The slab is bare and stoichiometric. A learned potential (PET-OMat) chose its cut and starting positions, from which r²SCAN relaxed it. A reconstruction may have been missed, and no other thickness was tried.", "The values leave out spin–orbit coupling.", "The remaining notes are on the crystal's structure and ground state.", "A partly filled 5f shell has several states in r²SCAN, and a calculation can end in one that is up to 0.1 eV per atom above the lowest, with another gap and another ranking of the magnetic orders. In our tests, r²SCAN's volumes for metals with moments on uranium ran from 4% too small to 7% too large. In our tests against measurement, r²SCAN bound U₂N₃ too strongly, by 0.12 to 0.15 eV per atom, though it had UN's formation energy right.", "DFT can miss strong correlation in the 5f bands of uranium, so the real states at the Fermi level may be quite different.", "r²SCAN can give a metal moments that are too large, or that the real one lacks, and can choose the wrong order."], "caution": "The crystal's structure or ground state is in some doubt; see the notes after the results.", "structure": {"cell": {"a": 3.359, "b": 3.803, "c": 12.154}, "sites": [["Mn", "2a", 0, 0, 0], ["U", "4i", 0, 0, 0.3545], ["N", "2d", 0.5, 0, 0.5], ["N", "4i", 0, 0, 0.1669]], "relaxed_in": "r²SCAN", "starting_structure": "a calculated one from the Materials Project", "slab": {"atoms": 24, "thickness_A": 12.9, "surface_cell": {"a": 3.8, "b": 6.59, "gamma": 106.8}}}, "values": {"surface_energy_J_per_m2": 1.8, "work_function_eV": 2.35, "tensile_surface_stress_averaged_over_directions_N_per_m": 1.1, "outer_atoms_move_out_from_slab_middle_A": {"U": -0.14}, "moment_within_spheres_of_topmost_atoms_μB": {"U": 1.75, "Mn": 2.48}, "their_moment_within_spheres_in_the_crystal_μB": {"U": 1.61, "Mn": 2.29}}, "ground_state": {"method": "r²SCAN", "program": "dft", "energy_above_hull_meV_per_atom": 2, "magnetic_order": "ferrimagnetic"}, "notes_on_the_results": {"notes": ["The remaining notes are on the crystal's structure and ground state.", "The ground state's moments on uranium are the spins alone, without the orbital moments that spin–orbit coupling brings. The real moments on uranium, and their order, may be quite different, and in many such metals they vanish."]}, "run_times": {"this_property": ["The learned potential PET-OMat, first guess at the structure, which DFT may not use (6 atoms): 13 s on 4 vCPUs (AMD EPYC).", "The learned potential PET-OMat, screening and relaxations of candidate slabs, 4 runs (at most 96 atoms): from 32 s (1 face) to 2.7 min (12 faces) on 16 vCPUs, summing to 4.7 min.", "r²SCAN relaxation in a fixed cell, 4 runs (spin-polarised, cell with vacuum): from 30 s (12 atoms, 110 k-points, 5 steps) to 4.5 min (36 atoms, 33 k-points, 7 steps) on 16 vCPUs (Intel Xeon), summing to 11 min.", "r²SCAN single point, 8 runs (spin-polarised): from 26 s (12 atoms, 255 k-points, cell with vacuum) to 3.8 min (18 atoms, 153 k-points, cell with vacuum) on 16 vCPUs (Intel Xeon), summing to 14 min.", "Together these used 7.9 vCPU-hours.", "These runs were for 4 cuts of its faces together."]}}